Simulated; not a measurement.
{"formula": "CrPu(BO3)2", "space_group": "R-3", "property": "band gap", "method": {"name": "HSE06, without phonons or spin–orbit coupling", "program": "dft", "known_error": "We have no test on such magnets, and in our tests on four magnetic dioxides of actinides HSE06 missed the measured gap by 0.3 eV on average."}, "notes": ["The least direct gap is taken within one spin.", "Excitations within a partly filled d shell can absorb light far below this gap.", "Spin–orbit coupling, which is left out, splits a partly filled f shell, and may change this gap markedly.", "Coordinates of k are in the reciprocal axes of the conventional cell.", "The remaining notes are on the crystal's structure and ground state.", "A partly filled 5f shell has several states in r²SCAN, and a calculation can end in one that is up to 0.1 eV per atom above the lowest, with another gap and another ranking of the magnetic orders.", "r²SCAN puts the filled 5f levels of plutonium too high and the empty ones too low, so the real gap may be much wider than r²SCAN's, as it was by 1.5 to 2 eV in our tests of three dioxides.", "r²SCAN+U can choose the wrong magnetic order, or give one to a crystal that really has none."], "caution": "The crystal's structure or ground state is in some doubt; see the notes after the results.", "structure": {"cell": {"a": 4.799, "c": 16.199}, "sites": [["Cr", "3a", 0, 0, 0], ["Pu", "3b", 0, 0, 0.5], ["B", "6c", 0, 0, 0.2639], ["O", "18f", 0.0301, 0.4008, 0.4064]], "relaxed_in": "r²SCAN+U (U = 1 eV on Cr)", "starting_structure": "a calculated one from the Alexandria database"}, "values": {"band_gap_eV": 3.15, "gap_type": "indirect, but nearly direct", "valence_top_at": "zone-boundary point k = (0.5, 0, 0.5)", "conduction_bottom_at": "zone-boundary point k = (0, 0.5, 1)", "least_direct_gap_eV": 3.18, "least_direct_gap_at": "zone-boundary point k = (0, 0.5, 1)", "band_gap_with_spin_orbit_eV": null, "sizes_of_the_largest_moments_within_atomic_spheres_μB": {"Pu": 4.49, "Cr": 2.5}}, "ground_state": {"method": "r²SCAN+U", "program": "dft", "energy_above_hull_meV_per_atom": 10, "band_gap_eV": 0.93, "band_gap_with_spin_orbit_eV": 0.5, "magnetic_order": "ferromagnetic"}, "notes_on_the_results": {"notes": ["Both edges belong to the majority spin.", "HSE06 with spin–orbit coupling isn't set up here for magnets. The change that the coupling makes in r²SCAN+U would leave a gap of 2.73 eV, but what it does to this partly filled shell there needn't hold in HSE06.", "The remaining notes are on the crystal's structure and ground state.", "The ground state's moments on plutonium are the spins alone, without the orbital moments that spin–orbit coupling brings. The real moments on plutonium, and their order, may be quite different, or they may vanish."]}, "run_times": {"this_property": ["HSE06 single point with band energies, 2 runs (10 atoms, 81 k-points, bands at 6 k-points, spin-polarised): 2.5 to 9.6 min each on 16 vCPUs (Intel Xeon).", "PBEsol+U single point, 2 runs (10 atoms, 25 k-points, spin-polarised): 5 to 9 s each on 4 vCPUs (Intel Xeon).", "PBEsol+U search for the lowest filling of the orbitals (10 atoms, 25 k-points, spin-polarised, light settings): 1.8 min on 4 vCPUs (Intel Xeon).", "Together these used 3.3 vCPU-hours."]}}